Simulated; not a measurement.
{"formula": "Ba2Cu2NiF12", "space_group": "P-1", "property": "band gap and magnetic moments under pressure", "method": {"name": "r²SCAN+U (U = 2.4 eV on Ni), from cells of slightly less and more volume with the shape and atoms relaxed, at 0 K", "program": "dft", "known_error": "In our tests of r²SCAN on nine mostly stiff crystals without moments, the gap's dE/d ln V was on average 1.0 eV from the measured one and its dE/dP 7 meV per GPa, though a soft crystal's error per GPa can be many times that, and those tests say nothing of a magnet's slopes."}, "notes": ["The remaining notes are on the crystal's structure and ground state.", "r²SCAN+U can choose the wrong magnetic order, or give one to a crystal that really has none."], "caution": "The crystal's structure or ground state is in some doubt; see the notes after the results.", "values": {"gap_slope_with_pressure_meV_per_GPa": -31.1, "gap_slope_with_log_volume_eV": 1.85, "least_direct_gap_slope_with_log_volume_eV": 1.73, "log_moment_slope_with_log_volume": 0.14, "hydrostatic_bulk_modulus_GPa": 59.3}, "structure": {"cell": {"a": 5.253, "b": 6.838, "c": 7.458, "alpha": 63.53, "beta": 70.82, "gamma": 73.84}, "sites": [["Ba", "2i", 0.2061, 0.2951, 0.251], ["Cu", "2i", 0.4381, 0.7214, 0.3414], ["Ni", "1a", 0, 0, 0], ["F", "2i", 0.0543, 0.7105, -0.0007], ["F", "2i", 0.1106, 0.8832, 0.2656], ["F", "2i", 0.2537, 0.4665, 0.5414], ["F", "2i", 0.3267, 0.84, 0.5426], ["F", "2i", 0.3798, 0.0358, 0.8364], ["F", "2i", 0.4737, 0.4043, 0.851]], "relaxed_in": "r²SCAN+U (U = 2.4 eV on Ni)", "starting_structure": "a guess, made by putting other elements into another crystal's structure, and relaxing or resizing it with learned potentials"}, "ground_state": {"method": "r²SCAN+U", "program": "dft", "energy_above_hull_meV_per_atom": 0, "band_gap_eV": 0.4, "magnetic_order": "ferrimagnetic", "kind_of_order_is_decided_in_this_method": false}, "notes_on_the_results": {"notes": ["With 2% less and more volume (steps of 0.02 in ln V), and the shape and atoms relaxed, in the same magnetic order, the pressure changes by +1.28 and −1.09 GPa, which is a bulk modulus of 59.3 GPa. Each 1% of volume changes a by 0.31%, b by 0.19% and c by 0.50%, and the angles too.", "The r²SCAN+U gap changes by −35 meV when squeezed and by +39 meV when stretched, so dE/d ln V is 1.85 eV and dE/dP is −31.1 meV per GPa.", "The least direct gap changes by −33 meV when squeezed and by +36 meV when stretched, so its dE/d ln V is 1.73 eV and its dE/dP is −29.3 meV per GPa.", "The integral of the spin density's size, which is 0.34 μB per atom, changes by −0.28% when squeezed and by +0.26% when stretched, so d ln m/d ln V is 0.14. The net moment doesn't change.", "The remaining notes are on the crystal's structure and ground state.", "The magnetic order is undecided, since the lowest states are too close to rank with confidence.", "The gap depends on the order: in r²SCAN+U and on the same k-points, another state, with opposed spins and no net moment, has a gap that is 0.08 eV wider.", "The crystal has moments on Cu, which has no U, and in our tests on such compounds the gap in r²SCAN+U was typically a third of HSE06's."]}, "run_times": {"this_property": ["r²SCAN+U relaxation in a fixed cell, 11 runs (17 atoms, 175 k-points, spin-polarised): from 29 s (1 step) to 79 s (4 steps) on 16 vCPUs (AMD EPYC), summing to 12 min.", "r²SCAN+U single point with band energies, 3 runs (17 atoms, 175 k-points, bands at 79 k-points, spin-polarised): 45 to 49 s each on 16 vCPUs (AMD EPYC), summing to 2.4 min.", "Together these used 3.7 vCPU-hours."]}}